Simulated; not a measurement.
{"formula": "Cs5AsS4Br2", "space_group": "Amm2", "property": "refractive index and optical absorption", "method": {"name": "r²SCAN+rVV10 by independent particles, moved to HSE06's gap, without excitons, local fields, phonons or spin–orbit coupling", "program": "dft", "known_error": "In our tests on 54 crystals with direct gaps over 1.2 eV, it missed the refractive index measured below the gap by 3% on average, while Abbe numbers were about a quarter too high, and absorption near the edge was often only half the measured."}, "notes": ["The onsets share the error of HSE06's gap. In our tests on 150 semiconductors to which it gave 1 to 4 eV, HSE06 missed the measured gap by 0.3 eV on average, and was up to about 1 eV too narrow in ionic ones.", "Coordinates of k are in the reciprocal axes of the conventional cell.", "The remaining notes are on the crystal's structure and ground state.", "The gap in r²SCAN+rVV10 is typically 20 to 30% too narrow, by our tests."], "caution": "Some of these results are doubtful; see the notes after them.", "structure": {"cell": {"a": 10.406, "b": 11.367, "c": 8.25}, "sites": [["Cs", "2a", 0, 0, 0], ["Cs", "8f", 0.2721, 0.1859, 0.4753], ["As", "2b", 0.5, 0, 0.9475], ["S", "4c", 0.3284, 0, 0.0994], ["S", "4e", 0.5, 0.1523, 0.7882], ["Br", "4d", 0, 0.2363, 0.7284]], "relaxed_in": "r²SCAN+rVV10", "starting_structure": "a calculated one from the Alexandria database"}, "values": {"refractive_index_at_long_wavelengths": 1.78, "electronic_permittivity": 3.18, "refractive_index_at_589_nm": 1.83, "refractive_index_at_589_nm_by_polarisation": {"along a": 1.84, "along b": 1.82, "along c": 1.82}, "birefringence_at_long_wavelengths": 0.017, "birefringence_at_589_nm": 0.018, "abbe_number": 24, "onset_of_direct_absorption_at_1_per_μm_eV": 3.72, "onset_above_band_gap_eV": 0.34, "onset_of_direct_absorption_at_10_per_μm_eV": 4.23, "direct_absorption_at_589_nm_per_μm": 0, "efficiency_of_an_ideal_solar_cell_0.5_μm_thick_by_direct_absorption_percent": 0.5}, "ground_state": {"method": "r²SCAN+rVV10", "program": "dft", "energy_above_hull_meV_per_atom": 86, "magnetic_order": "none"}, "notes_on_the_results": {"notes": ["Every transition is moved up by 0.84 eV, which makes the least direct gap 3.40 eV, as in HSE06. The band gap in HSE06 is 3.37 eV, and without phonons nothing is absorbed between the two.", "The transition across r²SCAN+rVV10's least direct gap, at the zone-boundary point k = (0, 1, 0), is forbidden or nearly so: its Kane energy 2|p|²/m is under 0.01 eV. The first transition at that point whose mean Kane energy is 1 eV or more lies 2.28 eV higher.", "Direct absorption that is under 1 per μm, but can still matter in a thick piece, begins at the least direct gap of 3.40 eV.", "Some polarisation reaches 1 per μm at 3.65 eV, but from 3.84 to 4.10 eV none does, and only at 4.22 eV do they all. By axis, it is first reached at 3.65 eV along a, 4.11 eV along b and 4.22 eV along c. In between, the strongest absorption falls back to 0.01 per μm, at 4.05 eV.", "Up to 10 eV, the mean ε₂, smoothed by 0.1 eV, has peaks of 1.2 at 4.4 eV, 3.8 at 6.2 eV, 5.0 at 7.4 eV and 3.5 at 8.9 eV.", "A weaker band lies below the main absorption, and the onset at 1 per μm may be either's."]}, "run_times": {"this_property": ["HSE06 single point with band energies (12 atoms, 24 k-points, bands at 2 k-points): 42 s on 16 vCPUs (Intel Xeon).", "r²SCAN+rVV10 single point with independent-particle optics (12 atoms, 48 k-points, 131 bands, k·p interpolation between the k-points): 1.9 min on 4 vCPUs (Intel Xeon).", "r²SCAN+rVV10 single point with independent-particle optics (12 atoms, 48 k-points, 1 k-point for the optics, 32 empty bands): 70 s on 4 vCPUs (Intel Xeon).", "Together these used 24 vCPU-minutes."]}}